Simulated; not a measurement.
{"formula": "Cs2HgPb", "space_group": "Cmcm", "property": "electric field gradients and quadrupole couplings", "method": {"name": "r²SCAN", "program": "dft", "known_error": "These runs use's own PAW data, which differ from the ground state's."}, "notes": ["The gradients are for atoms at rest. Vzz is the tensor's principal value of largest size. A coupling is the size of eQVzz/h, for the isotope's tabulated quadrupole moment Q (Stone, IAEA, INDC(NDS)-0833, 2021).", "Spin–orbit coupling is left out, which can move the gradients at and beside Hg and Pb. In our tests it moved some heavy elements' by next to nothing, and Bi's in Bi₂Se₃ by over half.", "We haven't compared a gradient at Hg and Pb with measurement, so the known error doesn't cover it.", "The remaining notes are on the crystal's structure and ground state.", "Without spin–orbit coupling, the gap in r²SCAN of a compound of Pb, Bi or Po can be far wider than the real one, as it is in PbTe and Bi₂Te₃."], "values": {"sites": {"Cs": {"Vzz_1e21_V_per_m2": -2.71, "asymmetry": 0.3, "isotope": "133Cs", "quadrupole_coupling_size_MHz": 0.225, "highest_NQR_line_MHz": 0.048}, "Hg": {"Vzz_1e21_V_per_m2": -54.8, "asymmetry": 0.43, "Vzz_axis": "towards a neighbouring Pb", "isotope": "201Hg", "quadrupole_coupling_size_MHz": 513, "highest_NQR_line_MHz": 264}, "Pb": {"Vzz_1e21_V_per_m2": -26.0, "asymmetry": 0.34}}}, "structure": {"cell": {"a": 12.171, "b": 8.558, "c": 7.379}, "sites": [["Cs", "8g", 0.1663, 0.3321, 0.25], ["Hg", "4a", 0, 0, 0], ["Pb", "4c", 0, 0.745, 0.25]], "relaxed_in": "r²SCAN", "starting_structure": "a calculated one from the Open Quantum Materials Database"}, "ground_state": {"method": "r²SCAN", "program": "dft", "energy_above_hull_meV_per_atom": 0, "magnetic_order": "none"}, "run_times": {"this_property": ["r²SCAN single point with electric field gradients (8 atoms, 5×5×5 k-mesh): 24 s on 4 vCPUs (Intel Xeon)."]}}